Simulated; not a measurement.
{"formula": "Pd3In2Sb", "space_group": "Cmcm", "property": "Bader charges", "method": {"name": "r²SCAN, with Bader's analysis of the density", "program": "our DFT code", "known_error": "In our tests on over 100 crystals, our DFT code's and VASP's mean charges of an element differed by 0.01 e in the median, and by about 0.3 e at most, in perchlorates, where our DFT code's match a calculation with all the electrons."}, "notes": ["A Bader charge is not an oxidation state: in a salt it's usually smaller, and in an alloy it also counts how the atoms share the space.", "Our own script averages the atoms' charges, and gives any maximum of the density on a bond between two like atoms of a non-metal or metalloid to those atoms.", "Electrons between the atoms, as in an electride, count as an atom's unless the density has a maximum there.", "The values leave out spin–orbit coupling."], "values": {"mean_charges_e": {"Pd": -0.57, "In": 0.66, "Sb": 0.39}, "mean_basin_volumes_Å3": {"Pd": 20.0, "In": 19.6, "Sb": 22.3}}, "structure": {"cell": {"a": 12.316, "b": 7.037, "c": 5.599}, "sites": [["Pd", "4a", 0, 0, 0], ["Pd", "8e", 0.3403, 0, 0], ["In", "8g", 0.1722, 0.1616, 0.25], ["Sb", "4c", 0, 0.6764, 0.25]], "relaxed_in": "r²SCAN", "starting_structure": "a calculated one from the Alexandria database"}, "ground_state": {"method": "r²SCAN", "program": "our DFT code", "energy_above_hull_meV_per_atom": 23, "magnetic_order": "none"}, "run_times": {"this_property": ["Our DFT code, r²SCAN single point with Bader charges (12 atoms, 360 k-points): 57 s on 4 vCPUs (AMD EPYC)."]}}